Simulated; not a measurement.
{"material": "Two layers of H-MoTe₂, parallel, under a vertical pressure of 4 GPa", "series": ["Two layers of H-MoTe₂, parallel: the vertical pressure changes"], "method": "Plane-wave PAW DFT in VASP, with static nuclei and a dipole correction, for a free-standing stack. It's relaxed in r²SCAN+rVV10 at 380 eV and 12×12 k-points, and again in each of rev-vdW-DF2, optB86b-vdW and LDA, on that method's own lattice. The lattice is the lone layer's. HSE06-D3(BJ) gives single points on the r²SCAN+rVV10 structures, at 350 eV and 9×9 k-points. Levels are generalised Kohn–Sham ones, on the mesh and the lines of symmetry, or for HSE06 on its mesh and at the main method's edges and valleys. Spin–orbit coupling is left out unless it's named, and starts with spin were tried in r²SCAN+rVV10. Each layer's type of structure is assumed, and it may never have been made in that form. The whole upper layer is shifted along the cell's long diagonal, and at each shift only its mean place in the plane is held. Each stacking keeps its symmetry, which in the hollows is threefold. Barriers and stresses are read from a Fourier series through those energies and slopes. The pressure is a constant force on the outermost atoms, whose work the energies include. Real bilayers switch by moving their walls, so the barrier gives no coercive field. The FFT grids are set by hand, so that compared runs share them, and VASP warns wherever one is under its accurate size.", "definitions": "In the eclipsed stacking the facing anions lie over each other, and the hollow ones are a third and two thirds of the cell's long diagonal from it. A stacking's letters are its planes' sites from the bottom, with capitals for the anions and a space between layers. Two layers are parallel if the sites run the same way from the first plane of each to its second. The binding energy is against the layers alone on the same lattice, per area of one interface, and a spacing is between the facing planes of atoms. The potential's step is the electrostatic potential in the vacuum above less that below, and so is positive where the dipole points up. An electron's vacuum level is that much higher below than above. The polarisation is the dipole per area, which is ε₀ times the step. The moved electrons are those that cross the middle of a gap as the layers are put together.", "known_errors": ["Against measurements, r²SCAN+rVV10's mean absolute error, as a share of their mean, is 16% for the steps of BN's and four dichalcogenides' parallel stacks of 2 to 6 layers (chiefly Wang et al., arXiv:2108.07659, and Cao et al., arXiv:2407.20303; 14 values, mostly too low; 18% in changes between like cases, with 13 of 16 the right way; mark met); 2.8% for a BN bilayer's steps up to 1.7 GPa (arXiv:2609.30491; 5 values, mostly too high; 13% in changes between like cases, with 10 of 10 the right way; mark met); 6% for the splittings at K between the layers of WSe₂ (2 values; 36% in changes between like cases, with 1 of 1 the right way; mark met); 7% for bilayers' shear modes (10 values, mostly too low; 29% in changes between like cases, with 4 of 4 the right way; mark met); 6% for their breathing modes (7 values, mostly too low; 48% in changes between like cases, with 5 of 5 the right way; mark met); 51% for a shear wall's width in WS₂ (Weston et al., arXiv:1911.12664, who don't define it; 1 value, too high; mark missed); 0.3% for hexagonal layers' lattice constants, against their bulk crystals' (11 values, mostly too high; 2.2% in changes between like cases, with 53 of 53 the right way; mark met); 1.6% for the distances between layers' middles, against their bulk crystals' (13 values, mostly too high; 3.4% in changes between like cases, with 67 of 67 the right way; mark met). The marks are our own, and were set beforehand.", "Barriers and binding energies weren't checked against measurements. In an early sample of these bilayers, the bridge's energy differs from the RPA's by 6% (40 cases, and 30% at worst) in r²SCAN+rVV10, and by 77% (40 cases, mostly above, and 124% at worst) in HSE06-D3(BJ). Neither the RPA nor HSE06-D3(BJ) has its own spacings, on which that energy depends steeply.", "The LDA has no long-range dispersion. Its binding energies in an early sample of bilayers differ from r²SCAN+rVV10's by 34% (144 cases, mostly below, and 50% at worst).", "In an early sample, Quantum ESPRESSO differs from VASP by 7% (47 cases, mostly below, and at worst −9.9 against +1.9 mV) in the step, and 11% (56 cases, mostly below, and 18% at worst) in the bridge's energy. Each such percentage is the sum of the differences' sizes over the sum of the values'. A later case can differ by more than the sample's worst.", "A Janus layer's own step differs between the codes through Quantum ESPRESSO's potentials, which were made for PBE. In one MoSSe layer its step is 11% under VASP's with PseudoDojo's and 5% over with SG15's, while harder potentials move VASP's by under 2%.", "Band edges and gaps weren't checked against measurements. These methods' gaps, HSE06's included, are usually under a free layer's quasiparticle gap."], "layers_from_the_bottom": [{"layer": "H-MoTe₂", "structure": "trigonal prismatic (H)", "r²SCAN+rVV10": {"own_lattice_constant_A": 3.536, "strain_percent": 0.0, "size_of_its_own_step_V": 0.0}}], "symmetry": "The two hollow stackings are each other's mirror images, with the same energy and opposite dipoles. So only the first is listed, and the bridge and the eclipsed stacking have no vertical dipole.", "lattice_constant_A": {"r²SCAN+rVV10": 3.536, "rev-vdW-DF2": 3.523, "optB86b-vdW": 3.518, "LDA": 3.465}, "stackings": {"first hollow": {"sites": "AbA BcB", "spacing_A": {"r²SCAN+rVV10": 3.136, "rev-vdW-DF2": 3.047, "optB86b-vdW": 3.05, "LDA": 2.975}, "potential's_step_mV": {"r²SCAN+rVV10": -102.6, "rev-vdW-DF2": -103.3, "optB86b-vdW": -102.4, "LDA": -114.4, "HSE06-D3(BJ)": -105.9}, "upward_force_left_on_the_upper_layer_eV_per_A_per_cell": {"HSE06-D3(BJ)": -0.304}, "electrons_moved_up_1e12_per_cm2": {"r²SCAN+rVV10": [3.58]}, "rise_of_the_mean_potential_at_the_atoms_between_the_layers_mV": {"r²SCAN+rVV10": -97.4, "rev-vdW-DF2": -97.2, "rev-vdW-DF2 with spin–orbit coupling": -97.5, "optB86b-vdW": -96.1, "LDA": -106.1, "HSE06": -101.5}, "shear_mode_of_rigid_layers_per_cm": {"r²SCAN+rVV10": 23.8, "rev-vdW-DF2": 25.7, "optB86b-vdW": 25.7, "LDA": 27.9}, "breathing_mode_of_rigid_layers_per_cm": {"r²SCAN+rVV10": 38.7, "rev-vdW-DF2": 40.8, "optB86b-vdW": 40.7, "LDA": 42.4}, "gap_eV": {"r²SCAN+rVV10": 0.679, "rev-vdW-DF2": 0.59, "rev-vdW-DF2 with spin–orbit coupling": 0.588, "optB86b-vdW": 0.606, "LDA": 0.51, "HSE06": 0.996}, "valence_and_conduction_edges_against_the_vacuum_above_eV": {"r²SCAN+rVV10": [-4.73, -4.051], "rev-vdW-DF2": [-4.704, -4.115], "rev-vdW-DF2 with spin–orbit coupling": [-4.695, -4.106], "optB86b-vdW": [-4.668, -4.063], "LDA": [-4.666, -4.156], "HSE06": [-4.855, -3.859]}, "their_places": {"r²SCAN+rVV10": ["Γ, with 47% and 53% on the layers from the bottom", "K, with 100% and 0% on the layers from the bottom"], "rev-vdW-DF2 with spin–orbit coupling": ["Γ, with 47% and 53% on the layers from the bottom", "K, with 100% and 0% on the layers from the bottom"], "HSE06": ["Γ, with 47% and 53% on the layers from the bottom", "K, with 100% and 0% on the layers from the bottom"]}, "splitting_of_the_top_two_filled_levels_at_K_meV": {"r²SCAN+rVV10": 125.0, "rev-vdW-DF2": 131.0, "rev-vdW-DF2 with spin–orbit coupling": 136.0, "optB86b-vdW": 129.0, "LDA": 151.0, "HSE06": 132.0}}, "bridge": {"sites": "midway between the hollows", "energy_over_the_first_hollow_meV_per_cell": {"r²SCAN+rVV10": 52.56, "LDA": 68.11, "HSE06-D3(BJ)": 85.14}, "spacing_A": {"r²SCAN+rVV10": 3.257, "LDA": 3.122}, "upward_force_left_on_the_upper_layer_eV_per_A_per_cell": {"HSE06-D3(BJ)": -0.27}}, "eclipsed": {"sites": "AbA AbA", "energy_over_the_first_hollow_meV_per_cell": {"r²SCAN+rVV10": 262.25, "rev-vdW-DF2": 278.94, "optB86b-vdW": 276.53, "LDA": 289.82, "HSE06-D3(BJ)": 395.4}, "spacing_A": {"r²SCAN+rVV10": 3.793, "rev-vdW-DF2": 3.731, "optB86b-vdW": 3.732, "LDA": 3.71}, "upward_force_left_on_the_upper_layer_eV_per_A_per_cell": {"HSE06-D3(BJ)": -0.196}}}, "sliding_between_the_hollows": {"change_in_the_step_from_the_first_to_the_second_mV": {"r²SCAN+rVV10": 205.3, "rev-vdW-DF2": 206.7, "optB86b-vdW": 204.8, "LDA": 228.8, "HSE06-D3(BJ)": 211.7}, "half_the_change_in_polarisation_pC_per_m": {"r²SCAN+rVV10": 0.909, "rev-vdW-DF2": 0.915, "optB86b-vdW": 0.907, "LDA": 1.013, "HSE06-D3(BJ)": 0.937}, "methods_agree_on_that_change's_sign": "yes", "barrier_from_the_lower_hollow_meV_per_cell": {"r²SCAN+rVV10": 52.56, "LDA": 68.11}, "barrier_from_the_lower_hollow_meV_per_A2": {"r²SCAN+rVV10": 4.853, "LDA": 6.551}, "largest_shear_stress_out_of_the_lower_hollow_MPa": {"r²SCAN+rVV10": 1190.0, "rev-vdW-DF2": 1381.0, "optB86b-vdW": 1377.0, "LDA": 1648.0}}, "lone_wall_between_opposite_domains": {"model": "These are worked out from each method's sliding curve and the layer's stiffness, by the continuum Frenkel–Kontorova model of two flat sheets that share the strain, and not from a cell with a wall in it. A shear wall runs along the slip, and a tensile one across it. The width is the slip over its steepest gradient.", "layer's_C11_and_C12_N_per_m": {"r²SCAN+rVV10": [90.9, 20.8], "rev-vdW-DF2": [88.5, 19.6], "optB86b-vdW": [89.4, 19.7], "LDA": [96.5, 20.2]}, "shear_wall's_energy_eV_per_nm": {"r²SCAN+rVV10": 1.392, "rev-vdW-DF2": 1.479, "optB86b-vdW": 1.483, "LDA": 1.658}, "shear_wall's_width_nm": {"r²SCAN+rVV10": 2.17, "rev-vdW-DF2": 1.99, "optB86b-vdW": 2.01, "LDA": 1.91}, "tensile_wall's_energy_eV_per_nm": {"r²SCAN+rVV10": 2.241, "rev-vdW-DF2": 2.371, "optB86b-vdW": 2.375, "LDA": 2.637}, "tensile_wall's_width_nm": {"r²SCAN+rVV10": 3.49, "rev-vdW-DF2": 3.2, "optB86b-vdW": 3.21, "LDA": 3.03}}, "r²SCAN+rVV10_along_the_long_diagonal": {"shift_from_the_eclipsed_stacking_A": [0.0, 1.021, 2.042, 2.552, 3.062], "energy_meV_per_cell": [262.25, 157.29, 0.0, 29.19, 52.56], "spacing_A": [3.793, 3.51, 3.136, 3.202, 3.257], "potential's_step_mV": [0.0, -21.9, -102.6, -69.0, 0.0]}, "r²SCAN+rVV10_structure_in_the_first_hollow": {"cell_A": [[3.0624, -1.7681, 0.0], [3.0624, 1.7681, 0.0], [0.0, 0.0, 25.0]], "fractional_positions": {"Te": "0.0000 0.0000 0.2948; 0.0000 0.0000 0.4373; 0.3333 0.3333 0.5628; 0.3333 0.3333 0.7052", "Mo": "0.3333 0.3333 0.3659; 0.6667 0.6667 0.6340"}}, "run_times": ["r²SCAN+rVV10 relaxation in VASP, 7 runs (3 to 6 atoms): 48 to 399 s each on 8 vCPUs (AMD EPYC, Intel Xeon).", "r²SCAN+rVV10 relaxation in VASP, 4 runs (6 atoms): 319 to 750 s each on 16 vCPUs (AMD EPYC).", "r²SCAN+rVV10 single point and bands in VASP (6 atoms): 160 s on 16 vCPUs (AMD EPYC).", "r²SCAN+rVV10 single points in VASP (6 atoms): 670 s on 8 vCPUs (AMD EPYC).", "rev-vdW-DF2 relaxation in VASP, 9 runs (3 to 6 atoms): 41 to 517 s each on 8 vCPUs (AMD EPYC, Intel Xeon).", "rev-vdW-DF2 single point and bands in VASP (6 atoms): 88 s on 8 vCPUs (AMD EPYC).", "rev-vdW-DF2 single point and bands with spin–orbit coupling in VASP (6 atoms): 223 s on 16 vCPUs (AMD EPYC).", "rev-vdW-DF2 single points in VASP (6 atoms): 249 s on 8 vCPUs (AMD EPYC).", "optB86b-vdW relaxation in VASP, 9 runs (3 to 6 atoms): 31 to 397 s each on 8 vCPUs (AMD EPYC).", "optB86b-vdW single point and bands in VASP (6 atoms): 139 s on 8 vCPUs (AMD EPYC).", "optB86b-vdW single points in VASP (6 atoms): 215 s on 8 vCPUs (Intel Xeon).", "LDA relaxation in VASP, 9 runs (3 to 6 atoms): 18 to 547 s each on 8 vCPUs (AMD EPYC, Intel Xeon).", "LDA single point and bands in VASP (6 atoms): 531 s on 8 vCPUs (AMD EPYC).", "LDA single points in VASP (6 atoms): 188 s on 8 vCPUs (AMD EPYC).", "HSE06-D3(BJ) single point in VASP, 3 runs (6 atoms): 1,014 to 2,513 s each on 32 vCPUs (AMD EPYC, Intel Xeon).", "r²SCAN+rVV10 single points with spin in VASP (6 atoms): 446 s on 8 vCPUs (AMD EPYC).", "r²SCAN+rVV10 single points of the layers, together and alone, in VASP (6 atoms): 213 s on 8 vCPUs (AMD EPYC)."]}